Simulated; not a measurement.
{"film": "amorphous SiO₂ with one OH group to six Si", "gas": "NO", "method": "Plane-wave PAW DFT in VASP 6.6.1, at Γ, in fixed periodic cells with one neutral molecule or atom of the gas. The learned potential PET-MAD-S 1.6, with D3, proposed the sites and paths, and chose the optimiser's steps. It knows no spin, so it was shown N₂ in place of NO. The search can therefore miss places where NO takes an electron from the film or reacts with it. Any structure here was then relaxed on r²SCAN+rVV10's own forces, with a cutoff of 400 eV and VASP's standard PAW datasets for most non-metals. Those settings also gave the vibrations, and leave multiple bonds such as N₂'s about 1% too long. Energies are single points at those structures, with more accurate datasets and a cutoff of 600 eV, in r²SCAN+rVV10, rev-vdW-DF2, PBE0-D3(BJ) and r²SCAN. The last lacks long-range dispersion, and any of them may prefer another site or path than the first's. NO is held in its doublet, and DFT tried it both ways round at each proposed place. Energies have no zero-point or thermal term, unless they say so.", "cells": "The film is modelled by 5 periodic cells, with no surface, which were chosen from 12 for a low energy and a wide gap. Each was built from chosen groups, with no dangling bond, by Wooten, Winer and Weaire's bond switching on our own rough springs, at a chosen 2.15 g/cm³, so its chemistry is assumed, and a deposited film has more defects. The learned potential PET-MAD-S 1.6 then relaxed each, with or without a brief anneal, and kept whichever of 60 or more local disturbances lowered it, and r²SCAN+rVV10 relaxed it to zero stress. This case tried 5 of them, with their atoms relaxed again in VASP.", "check_against_measurements": "This case has no verdict of its own. r²SCAN+rVV10's medians, with zero-point energy, were compared with measurements by marks that were set beforehand. For He, Ne, H₂, O₂, Ar and N₂ in plain, melt-quenched amorphous SiO₂ they're 0.07 eV from silica glass's heats of solution on average, and five bind too strongly. That passes the mark of 0.1 eV, but is 64% of their mean size, so it shows little more than that they're small. SiO₂ of ordinary density that was built by bond switching does the same.", "known_errors": "These are in r²SCAN+rVV10, with percentages of the values' mean size. A case's cells scatter by 0.12 eV (33%) on average, as a standard deviation, so a median of five is itself rough. In cells of 22 films, nearly all of light elements, eight k-points, relaxing at the final settings, or single points in a second code (our DFT code) each moved the value by at most 0.006 eV (under 2%) on average, as did eight copies of the cell with one molecule, in the learned potential. A harder search from another seed found a site more than 0.05 eV lower in 1 of 30 cells, by 0.38 eV (57% of that one).", "film_alone": {"atoms_in_a_cell": {"Si": 36, "O": 75, "H": 6}, "density_g_per_cm3": 2.19, "median_gap_at_Γ_eV": {"r²SCAN+rVV10": 6.13, "rev-vdW-DF2": 5.36, "PBE0-D3(BJ)": 8.2, "r²SCAN": 6.26}}, "definitions": "A cell's energy of solution is that of moving one molecule or atom from the vacuum to the lowest site found in that cell, and is negative where it binds. The gas has to stay whole, with no new covalent bond, though it may bind to a metal's ion, and H₂O, NH₃, HF and H₂ to any cation. The potential relaxed it from dozens of starts in each cell, and r²SCAN+rVV10 from the lowest few of those. A real film also has rare sites that cells so small lack, which could hold the first of a gas more tightly. The gas's vibrations are harmonic, with the film held. One whose force constant is negative or under 0.05 eV/Å² is listed as soft, and is raised to that wherever it's used. The film's strain energy is that of its atoms as they stand, with the gas taken away, minus the relaxed film's. Two of the film's atoms count as bonded up to 0.33 Å beyond their covalent radii's sum, but not a metal to a metal, Si or Ge, nor two cations that only share an edge. A bond is listed as broken or made only if their distance also changes by more than 0.5 Å.", "cells_with_a_value": 5, "free_gas_in_r²SCAN+rVV10": {"bonds_Å": [1.165], "wavenumbers_per_cm": [1990]}, "median_energy_of_solution_eV": {"r²SCAN+rVV10": -0.36, "rev-vdW-DF2": -0.31, "PBE0-D3(BJ)": -0.29, "r²SCAN": -0.14}, "methods_with_dispersion_agree": {"on_the_sign": true, "spread_eV": 0.07, "as_a_percent_of_r²SCAN+rVV10's": 19}, "r²SCAN+rVV10's_median_with_the_gas's_zero-point_energy_eV": -0.33, "by_cell": {"cell 1": {"energy_above_the_free_gas_eV": {"r²SCAN+rVV10": -0.34, "rev-vdW-DF2": -0.31, "PBE0-D3(BJ)": -0.3, "r²SCAN": -0.14}, "r²SCAN+rVV10": {"zero-point_energy_above_the_free_gas's_eV": 0.02, "gas's_wavenumbers_per_cm": ["soft", 50, 50, 70, 130, 1990], "gas's_bonds_Å": [1.165], "nearest_contacts_Å": "N···O 2.99, N···O 3.11, N···O 3.16, O···O 3.24, N···O 3.24, O···O 3.25", "gas's_Bader_charge": -0.01, "gas's_share_of_its_free_spin": 0.99, "from_its_centre_to_the_untouched_film's_nearest_atom_Å": 3.19, "film's_largest_move_Å": "O 0.05", "film's_strain_energy_eV": 0.0, "film's_bonds_changed": "none", "gas's_atoms_from_its_centre_Å": "N -0.55 -0.25 0.13; O 0.49 0.22 -0.11", "film's_atoms_within_4_Å_of_that_centre": "O 0.63 -1.92 2.47; O -1.74 2.53 1.05; O -2.02 -1.27 -2.27; O 1.18 1.11 -3.16; O 2.55 -0.98 -2.31; O 2.90 -0.54 2.05; O -2.98 -2.38 -0.13; O -1.22 2.27 -2.91; O -1.91 -2.61 2.26; Si -3.21 2.30 0.39; O -3.13 2.16 -1.20"}}, "cell 2": {"energy_above_the_free_gas_eV": {"r²SCAN+rVV10": -0.38, "rev-vdW-DF2": -0.36, "PBE0-D3(BJ)": -0.32, "r²SCAN": -0.17}, "r²SCAN+rVV10": {"zero-point_energy_above_the_free_gas's_eV": 0.03, "gas's_wavenumbers_per_cm": [50, 60, 70, 120, 160, 2000], "gas's_bonds_Å": [1.163], "nearest_contacts_Å": "N···H 2.10, N···O 3.04, N···O 3.13, N···O 3.13, O···O 3.28, O···O 3.30", "gas's_Bader_charge": 0.01, "gas's_share_of_its_free_spin": 0.97, "from_its_centre_to_the_untouched_film's_nearest_atom_Å": 3.14, "film's_largest_move_Å": "H 1.06", "film's_strain_energy_eV": 0.05, "film's_bonds_changed": "none", "gas's_atoms_from_its_centre_Å": "N 0.37 -0.29 0.40; O -0.33 0.26 -0.35", "film's_atoms_within_4_Å_of_that_centre": "H 1.35 -2.04 -0.25; O 0.57 2.48 1.82; O -2.64 -0.41 1.87; O 1.64 -2.80 -0.77; O -0.67 -3.02 1.52; O -3.57 -0.27 -0.62; O 2.89 1.31 1.87; O -2.05 2.12 2.25; Si 1.72 1.93 2.82; Si -0.87 3.18 1.95; O 0.17 -1.53 3.52; O -3.07 2.29 -0.72; Si -3.73 -0.97 0.84"}}, "cell 3": {"energy_above_the_free_gas_eV": {"r²SCAN+rVV10": -0.36, "rev-vdW-DF2": -0.32, "PBE0-D3(BJ)": -0.26, "r²SCAN": -0.12}, "r²SCAN+rVV10": {"zero-point_energy_above_the_free_gas's_eV": 0.03, "gas's_wavenumbers_per_cm": [60, 80, 100, 130, 160, 1990], "gas's_bonds_Å": [1.164], "nearest_contacts_Å": "N···O 3.00, O···O 3.06, N···O 3.07, N···O 3.08, O···O 3.11, N···O 3.14", "gas's_Bader_charge": -0.01, "gas's_share_of_its_free_spin": 0.97, "from_its_centre_to_the_untouched_film's_nearest_atom_Å": 3.0, "film's_largest_move_Å": "H 0.97", "film's_strain_energy_eV": 0.02, "film's_bonds_changed": "none", "gas's_atoms_from_its_centre_Å": "N 0.62 0.04 0.05; O -0.54 -0.04 -0.04", "film's_atoms_within_4_Å_of_that_centre": "O 0.05 -1.27 2.76; O 0.35 1.74 -2.51; O -1.23 1.13 2.75; O 1.61 2.23 1.84; O 2.10 -1.12 -2.54; O -1.76 0.21 -3.01; O -2.74 -1.66 -1.43; O 1.91 2.97 -0.72; Si -1.10 -0.35 3.42; Si 1.65 -1.52 2.89; O 1.07 -3.28 -1.31; O 2.25 -2.42 1.69; O 3.65 -0.45 -0.60; Si 1.80 2.40 -2.24; O -2.49 -2.63 0.99; O 2.34 -0.08 2.94; Si 1.45 3.43 0.76; Si -3.08 -0.34 -2.28; Si -1.02 1.62 -3.38; Si 1.36 -2.53 -2.70; O -3.64 0.84 -1.31; O -0.09 3.95 0.63"}}, "cell 4": {"energy_above_the_free_gas_eV": {"r²SCAN+rVV10": -0.36, "rev-vdW-DF2": -0.31, "PBE0-D3(BJ)": -0.29, "r²SCAN": -0.15}, "r²SCAN+rVV10": {"zero-point_energy_above_the_free_gas's_eV": 0.03, "gas's_wavenumbers_per_cm": [50, 60, 70, 90, 150, 1990], "gas's_bonds_Å": [1.164], "nearest_contacts_Å": "N···O 2.90, N···O 3.03, O···O 3.06, N···O 3.26, O···O 3.28, N···H 3.36", "gas's_Bader_charge": -0.01, "gas's_share_of_its_free_spin": 0.97, "from_its_centre_to_the_untouched_film's_nearest_atom_Å": 3.14, "film's_largest_move_Å": "H 0.03", "film's_strain_energy_eV": 0.0, "film's_bonds_changed": "none", "gas's_atoms_from_its_centre_Å": "N 0.02 -0.58 0.21; O -0.02 0.51 -0.18", "film's_atoms_within_4_Å_of_that_centre": "O -2.67 -1.65 0.23; O -2.98 0.58 -0.94; O 1.43 0.98 2.72; O 2.32 -0.97 -2.07; O 2.56 -2.23 0.37; O -0.79 -0.71 -3.30; H 3.23 -0.50 1.18; Si -3.47 -0.97 -0.97; Si 0.44 0.28 3.79; O 0.37 -1.31 3.58; O -1.05 0.90 3.59; O -1.55 -2.70 2.30; Si 2.98 -2.19 -1.21; O -0.97 3.72 0.92; O 3.68 0.32 1.47; Si -2.38 -3.05 0.97"}}, "cell 5": {"energy_above_the_free_gas_eV": {"r²SCAN+rVV10": -0.36, "rev-vdW-DF2": -0.28, "PBE0-D3(BJ)": -0.26, "r²SCAN": -0.12}, "r²SCAN+rVV10": {"zero-point_energy_above_the_free_gas's_eV": 0.03, "gas's_wavenumbers_per_cm": [50, 90, 90, 110, 130, 1980], "gas's_bonds_Å": [1.166], "nearest_contacts_Å": "N···H 2.79, N···O 3.00, O···O 3.06, N···O 3.09, N···O 3.10, N···O 3.10", "gas's_Bader_charge": -0.01, "gas's_share_of_its_free_spin": 0.99, "from_its_centre_to_the_untouched_film's_nearest_atom_Å": 3.09, "film's_largest_move_Å": "H 0.09", "film's_strain_energy_eV": 0.0, "film's_bonds_changed": "none", "gas's_atoms_from_its_centre_Å": "N -0.57 0.17 0.19; O 0.50 -0.15 -0.16", "film's_atoms_within_4_Å_of_that_centre": "O 0.37 2.63 1.62; O -0.39 1.51 -2.74; O -0.33 -1.61 2.71; O -1.74 -2.66 -0.27; O 1.23 0.40 3.08; O -2.00 -1.21 -2.44; O 2.15 1.36 -2.26; H -2.99 0.70 1.48; O 0.19 -2.62 -2.19; Si -1.38 -2.57 -1.86; O -2.80 -1.37 1.69; Si 1.13 -1.21 3.27; Si 1.03 1.06 -3.38; Si 1.19 1.99 2.90; O 0.84 -0.50 -3.69; O 2.65 -1.62 -2.23; O -3.09 1.67 1.54; O 2.24 -2.00 2.43; Si 1.34 -1.91 -3.12; Si -1.88 -1.87 2.96"}}}, "run_times": ["r²SCAN+rVV10 relaxation and vibrations of the free gas, in VASP (2 atoms): 623 s on 16 vCPUs (Intel Xeon).", "single points in r²SCAN+rVV10, then rev-vdW-DF2, then r²SCAN, then PBE0-D3(BJ), in VASP, 16 runs (2 to 119 atoms): 379 to 4,622 s each on 16 vCPUs (AMD EPYC, Intel Xeon).", "r²SCAN+rVV10 relaxation of the film alone, in VASP, 10 runs (117 atoms): 204 to 950 s each on 16 vCPUs (AMD EPYC, Intel Xeon).", "the search for sites and paths with the learned potential PET-MAD-S 1.6, 5 runs (119 atoms): 2,193 to 7,813 s each on 16 vCPUs (AMD EPYC, Intel Xeon).", "r²SCAN+rVV10 relaxation of the gas at a site, in VASP, 38 runs (119 atoms): 404 to 12,824 s each on 16 vCPUs (AMD EPYC, Intel Xeon).", "r²SCAN+rVV10 search for the saddle at a top, in VASP, 47 runs (119 atoms): 937 to 15,827 s each on 16 vCPUs (AMD EPYC, Intel Xeon).", "r²SCAN+rVV10 relaxations from both sides of the highest top, in VASP, 6 runs (119 atoms): 1,190 to 5,704 s each on 16 vCPUs (AMD EPYC, Intel Xeon).", "single points in r²SCAN+rVV10, in VASP, 10 runs (117 atoms): 220 to 533 s each on 16 vCPUs (AMD EPYC, Intel Xeon).", "r²SCAN+rVV10 vibrations of the gas in the held film, in VASP, 10 runs (119 atoms): 2,036 to 3,249 s each on 16 vCPUs (AMD EPYC, Intel Xeon)."]}